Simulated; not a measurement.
{"material": "amorphous SiO₂/largely crystalline HfO₂ with an oxide layer of 75% Zr and 25% Y", "family": "dipole layers between amorphous silica and largely crystalline hafnia", "design": {"dopant": "Y", "codopant": "Zr", "share": 75}, "added_cations_1e14_per_cm2": {"Y": 1.81, "Zr": 5.44}, "method": "Learned potentials made this structure. NEP89 quenched the two films, and PET-MAD relaxed them, and then, with every mass set to 25 u, melted the middle of the stack at 5000 K, held it at 3200 K for 4.5 ps, cooled it to 1400 K in 9 ps and then to 100 K, and relaxed it. r²SCAN at 500 eV (PAW, Γ point, dipole correction) then relaxed it for up to 12 steps, towards 0.12 eV/Å. Atoms tagged 0 stayed where the potentials put them, and those tagged 2 moved as one body. The undoped stacks' and crystalline oxides' values were calculated beforehand in the DFT code, with the same PAW files. A threshold shift is the vacuum step of a blank, which is the same stack with a layer of HfO₂, less this stack's.", "check_against_measurements": "This method missed its check: for six elements, differences between mean shifts were 0.32 V off, where 0.25 was allowed and predicting no change gives 0.44. That supports a large change's direction, and not its size. The other quantities are unchecked. Measured with Y alone, in other stacks: −0.14 V for 0.1 nm of its oxide, and −0.22 V for 0.7 nm (Zheng et al., IEEE Transactions on Electron Devices, 2022). No measured shift was compared for Zr.", "limits": "There is no silicon channel, gate metal or fixed charge, and the layer was put at the interface by hand. The potentials have no explicit long-range electrostatics. PET-MAD's energies favour large dipoles more than r²SCAN's do, so it probably exaggerates differences between layers. The slab's free faces can set its gap. The melt's height is fixed by an assumed volume for each oxide, which the added thickness mostly repeats.", "note": "This is one small glass. Its step scatters from glass to glass by 0.6 to 1.2 V, depending on the layer, so only the mean of many is a prediction. A state's shares are as the DFT code divides it among the atoms, and another division would give other shares.", "zero_of_the_shifts": "The blank only adds HfO₂ to HfO₂, which should shift nothing, yet its vacuum step lies 0.26 ± 0.05 V from that of the stack with no layer, for an unknown cause. So the zero of these shifts is unsure by about that much, and those from the blank were mostly more negative than the measured ones. This layer's mean shift is negative from the blank and positive from the stack with no layer, so the calculation doesn't show which way it moves a threshold.", "threshold_shift_of_all_cells_V": {"mean": -0.12, "standard_error": 0.061, "cells": 127, "mean_from_the_stack_with_no_layer": 0.141}, "r2SCAN": {"vacuum_step_hafnia_less_silica_eV": -1.483, "slab_gap_eV": 4.047, "highest_filled_state_shares": {"Si": 0.02, "O": 0.95, "Hf": 0.0, "Zr": 0.02, "Y": 0.01}, "lowest_empty_state_shares": {"Si": 0.0, "O": 0.41, "Hf": 0.58, "Zr": 0.01, "Y": 0.0}, "threshold_shift_V": -0.044, "largest_force_left_eV_per_angstrom": 0.092, "dopants": {"Y": {"effective_coordination_number": 5.43, "oxygen_bond_angstrom": 2.259, "share_of_its_oxygens_on_Si": 0.25, "share_of_its_oxygens_on_Hf": 0.5}, "Zr": {"effective_coordination_number": 4.17, "oxygen_bond_angstrom": 2.006, "share_of_its_oxygens_on_Si": 0.57, "share_of_its_oxygens_on_Hf": 0.3}}, "Si_O_Si_bridges": 39, "oxygens_on_one_Si": 18, "O_O_bonds": 0}, "structure_from_the_learned_potentials": {"cell_angstrom": [10.5, 10.5, 30.0], "elements": "Si Si O O Si O Si O Si Si O O O O O O Si O O Si O O Si O O O O O Si O O O O Si O O Si Si O O Si O Si Si O O Si Si O O O O O O Si O O O O O O O Si O O Si O Si Si O O Si O O O Hf Hf O Hf Hf O Hf Hf O O O O O O Hf O O O O O O O O O Hf Hf O O O Hf Hf O O O Hf O O O O Hf O Hf O O Hf Hf O Hf Hf Hf Hf O O O O O Hf O Hf O O O O O Hf O O O Hf O Zr O Y O O O Zr O Zr Zr Y O O O O O O Zr O O Zr O", "tags": "10101111000111100010000110110000000110011110001110101001110001100001000111221222111212212211122122212112111212222121112212112121112222112121112211111111111111111111111", "positions_angstrom": [[7.294, 2.911, 15.764], [3.743, 7.962, 6.527], [0.33, 7.851, 14.125], [6.683, 7.696, 8.422], [1.937, 7.82, 13.826], [1.16, 7.753, 9.889], [7.905, 9.68, 11.404], [2.741, 5.637, 9.61], [7.82, 4.75, 7.58], [2.595, 2.684, 7.857], [5.491, 1.182, 6.694], [1.43, 1.64, 14.532], [5.866, 6.607, 13.336], [4.38, 10.423, 14.846], [6.688, 9.806, 10.284], [7.615, 5.301, 9.099], [2.109, 6.927, 8.837], [10.08, 1.79, 8.693], [6.048, 6.828, 10.798], [6.416, 6.373, 9.307], [4.412, 10.348, 8.656], [3.906, 3.559, 8.176], [4.159, 0.345, 7.119], [9.372, 9.327, 10.774], [4.932, 8.906, 12.27], [9.396, 4.462, 7.417], [8.056, 7.375, 15.591], [4.651, 0.975, 11.043], [6.806, 7.455, 6.811], [1.114, 6.364, 7.705], [6.284, 1.548, 9.19], [2.072, 2.208, 9.293], [2.573, 7.153, 5.675], [4.028, 4.717, 9.297], [5.128, 5.672, 8.644], [0.528, 1.457, 11.243], [10.481, 8.872, 9.654], [6.64, 1.864, 7.625], [7.368, 5.939, 6.555], [6.414, 2.708, 11.966], [2.009, 2.368, 15.844], [6.906, 2.014, 14.442], [3.518, 7.444, 16.614], [9.496, 8.738, 6.883], [3.752, 9.564, 6.227], [1.523, 3.654, 7.183], [7.533, 2.012, 12.939], [0.777, 1.283, 9.684], [4.436, 3.882, 10.681], [0.493, 5.216, 5.488], [7.5, 8.412, 12.319], [6.892, 3.44, 7.348], [3.862, 2.428, 12.871], [9.544, 8.254, 8.444], [1.056, 6.641, 6.113], [7.382, 4.498, 15.505], [9.172, 10.362, 15.354], [0.891, 10.191, 9.348], [3.296, 7.754, 8.092], [2.926, 1.389, 6.966], [8.011, 1.134, 7.227], [8.663, 2.404, 16.445], [4.84, 2.583, 11.607], [10.473, 7.84, 5.93], [5.292, 7.533, 6.195], [9.605, 1.288, 7.199], [10.063, 10.273, 6.818], [5.502, 0.29, 9.795], [0.107, 3.94, 6.479], [7.954, 8.522, 6.34], [10.096, 2.412, 6.091], [6.026, 7.706, 12.177], [2.816, 0.57, 18.749], [3.2, 2.245, 20.634], [1.904, 4.037, 22.696], [8.624, 0.536, 24.077], [6.934, 2.345, 18.997], [4.623, 7.541, 22.502], [3.377, 0.538, 24.087], [6.038, 2.287, 22.977], [5.495, 4.268, 18.713], [1.536, 9.381, 18.817], [1.654, 2.257, 19.186], [9.875, 4.04, 22.491], [0.479, 2.308, 20.863], [9.874, 0.538, 22.495], [4.673, 2.291, 24.454], [0.523, 9.298, 20.733], [4.623, 0.541, 22.499], [0.791, 5.788, 22.977], [0.426, 4.024, 18.906], [5.456, 0.72, 18.852], [8.503, 9.253, 20.5], [9.872, 7.539, 22.492], [1.904, 7.54, 22.697], [5.646, 9.314, 20.829], [9.922, 2.29, 24.451], [7.482, 9.289, 24.501], [7.481, 5.784, 24.506], [9.712, 0.83, 17.003], [6.038, 9.288, 22.979], [5.793, 2.462, 20.738], [5.754, 5.715, 20.905], [2.231, 2.288, 24.512], [9.694, 7.514, 20.328], [9.464, 0.487, 20.454], [2.957, 3.816, 18.678], [2.232, 9.288, 24.512], [0.284, 0.615, 18.938], [3.376, 7.538, 24.089], [7.153, 0.538, 22.686], [4.623, 4.045, 22.502], [1.903, 0.538, 22.699], [5.676, 7.353, 18.93], [0.791, 2.287, 22.981], [8.42, 2.24, 20.532], [7.062, 5.819, 19.308], [8.487, 5.794, 20.754], [9.923, 9.284, 24.452], [8.627, 7.534, 24.078], [9.542, 4.018, 20.404], [7.48, 2.285, 24.5], [4.202, 0.417, 20.368], [4.45, 7.534, 20.452], [0.79, 9.287, 22.98], [1.723, 5.608, 19.056], [7.154, 4.038, 22.687], [3.296, 8.87, 17.454], [8.243, 0.679, 18.534], [3.515, 1.963, 16.446], [7.15, 7.536, 22.693], [3.376, 4.037, 24.088], [9.922, 5.785, 24.448], [8.626, 4.035, 24.076], [0.511, 5.744, 20.829], [2.283, 9.302, 13.188], [4.673, 5.788, 24.463], [0.18, 9.331, 17.18], [2.23, 5.788, 24.508], [4.334, 3.992, 20.387], [0.979, 2.003, 17.056], [8.057, 4.082, 18.88], [4.675, 9.29, 24.458], [6.036, 5.785, 22.985], [2.329, 3.949, 15.67], [9.658, 8.496, 15.549], [5.065, 7.235, 16.237], [3.085, 4.659, 13.62], [6.234, 9.758, 16.883], [8.339, 7.326, 18.757], [8.904, 2.824, 13.026], [0.341, 2.415, 12.962], [3.23, 5.83, 20.378], [3.858, 10.414, 13.037], [6.447, 6.254, 15.179], [6.965, 9.198, 18.826], [3.022, 6.169, 17.515], [1.218, 4.027, 12.809], [3.157, 9.058, 20.211], [7.871, 0.53, 12.303], [0.807, 7.413, 18.911], [2.533, 6.603, 13.001], [4.544, 0.039, 16.851], [4.762, 4.778, 15.263], [2.569, 7.653, 15.338], [4.268, 3.894, 16.894], [6.109, 2.601, 16.905]]}, "structure_after_r2SCAN": {"cell_angstrom": [10.5, 10.5, 30.0], "elements": "Si Si O O Si O Si O Si Si O O O O O O Si O O Si O O Si O O O O O Si O O O O Si O O Si Si O O Si O Si Si O O Si Si O O O O O O Si O O O O O O O Si O O Si O Si Si O O Si O O O Hf Hf O Hf Hf O Hf Hf O O O O O O Hf O O O O O O O O O Hf Hf O O O Hf Hf O O O Hf O O O O Hf O Hf O O Hf Hf O Hf Hf Hf Hf O O O O O Hf O Hf O O O O O Hf O O O Hf O Zr O Y O O O Zr O Zr Zr Y O O O O O O Zr O O Zr O", "tags": "10101111000111100010000110110000000110011110001110101001110001100001000111221222111212212211122122212112111212222121112212112121112222112121112211111111111111111111111", "positions_angstrom": [[7.238, 2.851, 15.727], [3.743, 7.962, 6.527], [0.236, 7.773, 13.897], [6.683, 7.696, 8.422], [1.855, 7.725, 13.683], [1.166, 7.753, 9.892], [7.904, 9.669, 11.388], [2.74, 5.634, 9.603], [7.82, 4.75, 7.58], [2.595, 2.684, 7.857], [5.491, 1.182, 6.694], [1.481, 1.481, 14.414], [5.837, 6.585, 13.303], [4.256, 10.334, 14.788], [6.692, 9.797, 10.266], [7.615, 5.301, 9.099], [2.109, 6.927, 8.837], [10.08, 1.79, 8.693], [6.048, 6.829, 10.791], [6.416, 6.373, 9.307], [4.412, 10.348, 8.656], [3.906, 3.559, 8.176], [4.159, 0.345, 7.119], [9.378, 9.32, 10.769], [4.913, 8.898, 12.234], [9.396, 4.462, 7.417], [7.983, 7.331, 15.537], [4.644, 0.968, 11.024], [6.806, 7.455, 6.811], [1.114, 6.364, 7.705], [6.284, 1.548, 9.19], [2.072, 2.208, 9.293], [2.573, 7.153, 5.675], [4.028, 4.717, 9.297], [5.128, 5.672, 8.644], [0.542, 1.389, 11.224], [10.486, 8.866, 9.65], [6.64, 1.864, 7.625], [7.368, 5.939, 6.555], [6.412, 2.705, 11.912], [1.979, 2.218, 15.753], [6.877, 1.997, 14.373], [3.361, 7.301, 16.498], [9.496, 8.738, 6.883], [3.752, 9.564, 6.227], [1.523, 3.654, 7.183], [7.528, 2.011, 12.884], [0.783, 1.266, 9.661], [4.418, 3.876, 10.679], [0.493, 5.216, 5.488], [7.487, 8.413, 12.316], [6.892, 3.44, 7.348], [3.864, 2.42, 12.854], [9.544, 8.254, 8.444], [1.056, 6.641, 6.113], [7.306, 4.448, 15.529], [9.144, 10.302, 15.201], [0.901, 10.178, 9.311], [3.296, 7.754, 8.092], [2.926, 1.389, 6.966], [8.011, 1.134, 7.227], [8.617, 2.314, 16.374], [4.836, 2.57, 11.587], [10.473, 7.84, 5.93], [5.292, 7.533, 6.195], [9.605, 1.288, 7.199], [10.063, 10.273, 6.818], [5.508, 0.283, 9.786], [0.107, 3.94, 6.479], [7.954, 8.522, 6.34], [10.096, 2.412, 6.091], [6.013, 7.705, 12.166], [2.697, 0.399, 18.649], [3.057, 2.076, 20.533], [1.736, 3.86, 22.592], [8.455, 0.359, 23.974], [6.818, 2.148, 18.91], [4.454, 7.365, 22.398], [3.209, 0.361, 23.983], [5.87, 2.111, 22.873], [5.349, 4.154, 18.618], [1.397, 9.215, 18.704], [1.537, 2.093, 19.089], [9.706, 3.863, 22.388], [0.333, 2.128, 20.755], [9.705, 0.362, 22.391], [4.505, 2.115, 24.35], [0.38, 9.137, 20.622], [4.454, 0.365, 22.396], [0.622, 5.611, 22.873], [0.293, 3.849, 18.803], [5.338, 0.552, 18.76], [8.365, 9.085, 20.39], [9.704, 7.362, 22.388], [1.735, 7.363, 22.593], [5.502, 9.137, 20.724], [9.753, 2.114, 24.348], [7.313, 9.112, 24.397], [7.312, 5.607, 24.402], [9.621, 0.707, 16.893], [5.87, 9.111, 22.875], [5.643, 2.298, 20.631], [5.604, 5.543, 20.808], [2.062, 2.112, 24.409], [9.552, 7.342, 20.219], [9.338, 0.315, 20.339], [2.828, 3.661, 18.59], [2.063, 9.112, 24.408], [0.168, 0.458, 18.822], [3.207, 7.362, 23.985], [6.984, 0.361, 22.582], [4.455, 3.869, 22.398], [1.734, 0.362, 22.595], [5.54, 7.179, 18.823], [0.622, 2.111, 22.877], [8.276, 2.057, 20.442], [6.928, 5.644, 19.221], [8.342, 5.626, 20.665], [9.754, 9.108, 24.348], [8.458, 7.358, 23.974], [9.402, 3.846, 20.3], [7.311, 2.109, 24.396], [4.07, 0.246, 20.266], [4.313, 7.369, 20.346], [0.621, 9.111, 22.876], [1.58, 5.443, 18.942], [6.985, 3.861, 22.583], [3.137, 8.711, 17.353], [8.129, 0.509, 18.417], [3.466, 1.841, 16.399], [6.981, 7.359, 22.59], [3.207, 3.861, 23.984], [9.753, 5.609, 24.345], [8.458, 3.859, 23.972], [0.362, 5.566, 20.715], [2.237, 9.217, 13.093], [4.504, 5.612, 24.36], [0.06, 9.172, 17.053], [2.061, 5.612, 24.404], [4.192, 3.833, 20.286], [0.914, 1.835, 16.929], [7.917, 3.905, 18.804], [4.506, 9.114, 24.354], [5.867, 5.609, 22.881], [2.269, 3.805, 15.592], [9.605, 8.414, 15.373], [4.912, 7.162, 16.111], [3.06, 4.606, 13.554], [6.101, 9.605, 16.781], [8.208, 7.144, 18.661], [8.893, 2.834, 12.966], [0.316, 2.34, 12.928], [3.081, 5.678, 20.26], [3.776, 10.376, 12.974], [6.376, 6.206, 15.144], [6.851, 9.009, 18.706], [2.896, 6.01, 17.396], [1.203, 3.939, 12.77], [3.022, 8.883, 20.094], [7.879, 0.532, 12.263], [0.674, 7.25, 18.812], [2.515, 6.534, 12.868], [4.414, -0.12, 16.783], [4.7, 4.694, 15.207], [2.386, 7.5, 15.235], [4.171, 3.792, 16.814], [6.054, 2.492, 16.842]]}, "run_times": ["melt and quench of 2 cells with the learned potential PET-MAD, 64 runs (167 atoms): 2,131 to 6,857 s each on 4 vCPUs (AMD EPYC, Intel Xeon).", "r²SCAN relaxation, 127 runs (167 atoms): 118 to 1,053 s each on 16 vCPUs (AMD EPYC, Intel Xeon).", "HSE06 single point, 4 runs (167 atoms): 379 to 1,100 s each on 16 vCPUs (AMD EPYC)."]}